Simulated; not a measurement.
{"film": "amorphous In–Ga–Zn oxide (In:Ga:Zn = 10:1:1)", "defect": "an oxygen vacancy", "method": "Plane-wave PAW DFT in VASP 6.6.1, with the potentials In_d, Ga_d_GW, Zn, O and H, at 450 eV, in a periodic amorphous cell of about 72 metal atoms, made self-consistent at the one k-point (¼, ¼, ¼). Each run begins with a rough one in PBEsol, which in a charged cell gives a BRMIX warning, as it starts from neutral atoms. Every run is a single point at a structure that r²SCAN relaxed in our DFT code, in a cell that a learned potential had quenched. A defect's structure is a minimum from a search about one site. It needn't be the lowest there, nor its charge the stable one. The cell has one defect for about 100 O, and a uniform background cancels any charge. Its O are matched to the perfect film's by the least movement, which also names any vacant site, and a distance from the defect is from the nearest of that site and its H. The O K edge is the absorption of X-rays by one O's 1s electron, in the dipole approximation, as the mean of three polarisations. The cell is made self-consistent, without spin, with a whole 1s electron or half of one taken from that O and from the cell, in the meta-GGA r²SCAN or LAK. With that density held, the empty levels are found at four special k-points. A line's energy is its level, plus the cost in total energy of the whole hole in the same functional, plus one constant for each method, which puts crystalline ZnO's highest peak at 537.6 eV, the median of seven published spectra, which span 1.1 eV. Lines are Gaussians, 1 eV wide at half height, and there are no vibrations or excitations of a second electron. Everything is for 528 to 548 eV. The edge is where the cross-section first reaches 0.25 Mb, the mean energy is weighted by it, and a peak is a maximum that stands out by 3% of the highest. An initial-state shift is the depth of r²SCAN's 1s level with no hole, less the mean in the perfect cell. For that, the levels of the half of the atoms that lie furthest from the defect are aligned with the perfect cell's. The O is the hydroxyl's, or at a vacancy the one within 4 Å whose level the vacancy changes most, up or down. It's compared with the O at the same site of the perfect film. A film's spectrum would be the mean over all its O. The initial-state shifts aren't corrected for the charged defect's periodic images or background. In, Ga and Zn count as bonded to O within 2.65, 2.35 and 2.5 Å, and to H within 2.45, 2.2 and 2.25, and H to O within 1.3.", "film's_making": "The film is modelled by 7 cubic, periodic and stoichiometric cells of 177 atoms, with no surface and no hydrogen of their own. A learned potential cooled each from a melt, at 30 K/ps from 1,900 to 700 K, at no pressure. Most compositions were cooled more slowly, but those like this one then tend to crystallise. 1 more of this film's cells was dropped for beginning to crystallise. r²SCAN relaxed the cells to zero pressure, though a cube keeps a shear stress of about 1 GPa, and aged them: it put a vacancy (neutral, and +2) or a proton at each O, or a hydride beside each metal atom, relaxed, undid that and relaxed again, and kept any form that was over 0.04 eV lower with no O–O or metal–metal bond. A wider search can still find lower ones. A sputtered or ALD film isn't made so, and its structure may differ.", "known_errors": "At three sites in r²SCAN with a whole hole, a 3×3×3 mesh in place of the four k-points changed the cross-section by 1% on average, and moved the edge and peaks by at most 0.1 eV, though a faint peak can come or go. No larger cell was tried, and no second code has repeated a spectrum.", "lab_check": "Six measured peaks of crystalline β-Ga₂O₃, In₂O₃ and Mg(OH)₂ were compared with our nearest ones. On the scale that we had fixed beforehand, from the highest peaks of ZnO and MgO, r²SCAN's with a whole hole were 1.0 eV off on average, or 30% of the peaks' spacing, which misses our bar of 15%. That matched different peaks of MgO, so after seeing the spectra we set the scale here on ZnO alone. On it the miss is 0.5 eV (15%) with a whole hole in either functional, which is no fresh test. Half a hole does as well on the oxides, but gives no separate first peak in the hydroxide. The heights weren't checked, and we found no measured spectrum of a film like these or of a defect.", "series": "O K edges: oxygen vacancies in amorphous In–Ga–Zn oxide (In:Ga:Zn = 10:1:1)", "cell": {"name": "cell 5, site 95, from a later search", "atoms_with_no_defect": "In60 Ga6 Zn6 O105", "side_Å": 13.35, "film's_density_g/cm³": 6.57}, "charge": "+2", "metals_about_the_vacant_site_in_the_perfect_film": "In3", "atoms_within_4_Å_of_the_defect_or_described_below,_by_their_numbers_in_this_cell,_xyz_in_Å": "the vacant site: 0.00 0.00 0.00; In 7: 1.68 -0.63 -0.13; O 120: 1.48 1.41 0.33; O 168: 0.29 -2.17 0.48; In 9: -0.05 1.67 1.66; O 113: -2.18 -0.53 -0.96; O 146: -1.77 0.29 1.69; In 47: -1.75 -1.59 0.80; O 108: 0.40 0.91 -2.45; O 122: 1.10 0.28 2.80; O 88: -1.36 2.70 0.20; In 42: -2.90 1.25 -0.06; In 59: -1.47 -0.09 -2.95; In 6: 1.78 2.29 -1.55; O 172: 2.32 -1.85 -1.70; O 166: 3.21 0.71 -1.56; O 144: 3.17 -1.44 1.16", "O": "atom 120", "is": "the most changed O within 4 Å", "neighbours_(and_how_many_O_each_metal_has)": "In at 2.05 Å (6 O), In at 2.10 Å (5 O), In at 2.10 Å (5 O)", "from_the_defect_Å": 2.07, "in_the_perfect_film": "In at 2.05 Å (5 O), In at 2.10 Å (5 O), In at 2.11 Å (6 O)", "moved_from_there_Å": 1.3, "initial-state_shift_in_r²SCAN_eV": 0.5, "of_which_the_change_from_the_perfect_film_eV": 0.77, "absorption_in_the_perfect_film": {"cross-section_in_Mb_at_every_0.5_eV_from_528_eV": {"r²SCAN, whole hole": "0.00 0.00 0.00 0.00 0.01 0.05 0.14 0.30 0.47 0.63 0.73 0.76 0.79 0.87 0.87 0.81 0.74 0.69 0.71 0.76 0.72 0.62 0.56 0.56 0.59 0.57 0.48 0.37 0.30 0.28 0.27 0.27 0.28 0.28 0.25 0.24 0.26 0.25 0.27 0.33 0.37", "r²SCAN, half a hole": "0.00 0.00 0.00 0.02 0.05 0.11 0.21 0.33 0.46 0.58 0.63 0.68 0.80 0.95 1.07 0.99 0.86 0.80 0.85 0.92 0.88 0.78 0.74 0.76 0.82 0.79 0.62 0.46 0.38 0.33 0.32 0.33 0.34 0.30 0.28 0.28 0.27 0.29 0.34 0.37 0.37", "LAK, whole hole": "0.00 0.00 0.00 0.00 0.02 0.05 0.15 0.29 0.45 0.61 0.72 0.75 0.80 0.89 0.88 0.80 0.72 0.68 0.69 0.74 0.69 0.59 0.53 0.52 0.56 0.56 0.47 0.36 0.29 0.27 0.26 0.26 0.28 0.28 0.25 0.25 0.25 0.25 0.27 0.33 0.37"}, "peaks_in_eV_(and_Mb)": {"r²SCAN, whole hole": "534.7 (0.88), 537.6 (0.76), 540.1 (0.59)", "r²SCAN, half a hole": "535.0 (1.07), 537.5 (0.93), 540.2 (0.83)", "LAK, whole hole": "534.7 (0.90), 537.5 (0.74), 540.2 (0.57), 544.3 (0.28)"}, "edge_eV": {"r²SCAN, whole hole": 531.36, "r²SCAN, half a hole": 531.16, "LAK, whole hole": 531.37}, "mean_energy_eV": {"r²SCAN, whole hole": 537.99, "r²SCAN, half a hole": 538.16, "LAK, whole hole": 537.98}}, "absorption_with_the_defect": {"cross-section_in_Mb_at_every_0.5_eV_from_528_eV": {"r²SCAN, whole hole": "0.00 0.00 0.00 0.00 0.01 0.06 0.22 0.58 0.83 0.84 0.79 0.77 0.81 0.78 0.61 0.49 0.45 0.47 0.55 0.55 0.48 0.42 0.41 0.46 0.48 0.51 0.54 0.52 0.51 0.54 0.49 0.42 0.40 0.42 0.46 0.52 0.54 0.50 0.46 0.45 0.44", "r²SCAN, half a hole": "0.00 0.00 0.00 0.00 0.02 0.09 0.28 0.59 0.88 0.99 0.87 0.84 0.99 0.95 0.75 0.61 0.56 0.61 0.66 0.64 0.54 0.48 0.50 0.53 0.56 0.60 0.59 0.60 0.65 0.63 0.52 0.46 0.45 0.50 0.57 0.61 0.59 0.55 0.53 0.52 0.50", "LAK, whole hole": "0.00 0.00 0.00 0.00 0.02 0.08 0.28 0.65 0.81 0.78 0.74 0.73 0.78 0.76 0.60 0.49 0.45 0.45 0.52 0.52 0.46 0.40 0.39 0.43 0.45 0.48 0.52 0.50 0.49 0.52 0.49 0.43 0.41 0.42 0.45 0.51 0.53 0.49 0.44 0.43 0.42"}, "peaks_in_eV_(and_Mb)": {"r²SCAN, whole hole": "532.3 (0.85), 534.2 (0.82), 537.2 (0.56), 541.0 (0.54), 542.5 (0.54), 545.9 (0.54)", "r²SCAN, half a hole": "532.4 (1.00), 534.2 (1.01), 537.1 (0.67), 542.2 (0.66), 545.5 (0.61)", "LAK, whole hole": "532.0 (0.81), 534.2 (0.79), 537.2 (0.53), 541.0 (0.52), 542.6 (0.52), 545.9 (0.53)"}, "edge_eV": {"r²SCAN, whole hole": 531.05, "r²SCAN, half a hole": 530.94, "LAK, whole hole": 530.95}, "mean_energy_eV": {"r²SCAN, whole hole": 538.73, "r²SCAN, half a hole": 538.71, "LAK, whole hole": 538.69}}, "change_from_the_perfect_film_eV": {"edge": {"r²SCAN, whole hole": -0.31, "r²SCAN, half a hole": -0.23, "LAK, whole hole": -0.42}, "mean energy": {"r²SCAN, whole hole": 0.74, "r²SCAN, half a hole": 0.54, "LAK, whole hole": 0.72}}, "run_times": ["r²SCAN ground state, with core levels and field gradients, in VASP, 2 runs (176 to 177 atoms): 831 to 833 s each on 16 vCPUs (AMD EPYC).", "r²SCAN single point with a core hole, and its absorption at that density, in VASP, 2 runs (176 to 177 atoms): 2,353 to 2,426 s each on 16 vCPUs (AMD EPYC).", "r²SCAN single point with half a core hole, and its absorption at that density, in VASP, 2 runs (176 to 177 atoms): 2,473 to 2,519 s each on 16 vCPUs (AMD EPYC, Intel Xeon).", "LAK single point with a core hole, and its absorption at that density, in VASP, 2 runs (176 to 177 atoms): 2,032 to 2,506 s each on 16 vCPUs (AMD EPYC).", "LAK ground state, with core levels and field gradients, in VASP, 2 runs (176 to 177 atoms): 804 to 1,269 s each on 16 vCPUs (AMD EPYC, Intel Xeon)."]}